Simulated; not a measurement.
{"formula": "KSe2Br4", "space_group": "P1", "property": "effective masses", "method": {"name": "r²SCAN+rVV10 without spin–orbit coupling or phonons, as the bare bands' conductivity masses, averaged over each edge's carriers at 300 K", "program": "The DFT code and BoltzTraP2 26.3.1", "known_error": "We have no test on bands as narrow as its holes', whose masses depend strongly on the functional, and whose real carriers often hop as small polarons, while in our tests the electrons' masses of 12 semiconductors were 8% off HSE06's."}, "notes": ["A carrier's mass is the harmonic mean over directions.", "The distance to the next band is the least at one k-point, among the states within 0.1 eV of the edge.", "Coordinates of k are in the reciprocal axes of the conventional cell.", "The remaining notes are on the crystal's structure and ground state.", "The gap of a halide in r²SCAN+rVV10 is typically 25 to 35% too narrow, by our tests."], "caution": "The crystal's structure or ground state is in some doubt; see the notes after the results.", "values": {"electron_mass_mₑ": 2.6, "electron_masses_by_direction_mₑ": {"at 12° from b": 1.2, "at 15° from [10−1]": 4.9, "at 19° from the normal to the bc plane": 11}, "electron_density_of_states_mass_mₑ": 4.4, "effective_density_of_conduction_states_at_300_K_per_cm3": 2.3e+20, "conduction_bottom_at": "near k = (0.3, 0.58, 0.46)", "distance_to_the_next_conduction_band_eV": 0.16, "hole_mass_mₑ": 7.5, "hole_masses_by_direction_mₑ": {"at 12° from [101]": 5.0, "at 6° from [10−1]": 6.5, "at 6° from the normal to the ac plane": 22}, "hole_density_of_states_mass_mₑ": 7.2, "effective_density_of_valence_states_at_300_K_per_cm3": 4.8e+20, "valence_top_at": "zone-boundary point k = (0.5, 0, −0.5)", "distance_to_the_next_valence_band_eV": 0.18}, "structure": {"cell": {"a": 7.321, "b": 7.959, "c": 9.195, "alpha": 79.17, "beta": 91.78, "gamma": 64.48}, "sites": [["K", "1a", 0, 0, 0], ["K", "1a", 0.2171, 0.4348, 0.6618], ["Se", "1a", 0.2305, 0.1799, 0.3911], ["Se", "1a", 0.2695, 0.4154, 0.2395], ["Se", "1a", 0.5671, -0.0498, 0.8613], ["Se", "1a", 0.5726, 0.6474, 0.807], ["Br", "1a", 0.0684, 0.7045, 0.3294], ["Br", "1a", 0.1842, 0.8404, 0.7052], ["Br", "1a", 0.4909, 0.73, 0.0905], ["Br", "1a", 0.516, 0.2449, 0.9957], ["Br", "1a", 0.6479, 0.0846, 0.6206], ["Br", "1a", 0.6569, 0.6213, 0.558], ["Br", "1a", 0.9469, 0.4433, 0.9218], ["Br", "1a", 0.9005, 0.2107, 0.3068]], "relaxed_in": "r²SCAN+rVV10", "starting_structure": "a calculated one from the Alexandria database"}, "ground_state": {"method": "r²SCAN+rVV10", "program": "dft", "energy_above_hull_meV_per_atom": 70, "magnetic_order": "none"}, "notes_on_the_results": {"notes": ["The remaining notes are on the crystal's structure and ground state.", "The crystal's relaxation moved far from the starting structure."]}, "run_times": {"this_property": ["r²SCAN+rVV10 single point with band energies, 5 runs (14 atoms, 24 k-points): from 23 s (bands at 61 k-points) to 95 s (bands at 320 k-points) on 16 vCPUs (Intel Xeon), summing to 5.1 min.", "r²SCAN+rVV10 single point with band energies (14 atoms, 24 k-points, bands at 1 k-point): 25 s on 4 vCPUs (Intel Xeon).", "BoltzTraP2, band interpolation and Boltzmann transport (14 atoms, 6 bands, 576 irreducible k-points): 4 s on 4 vCPUs (Intel Xeon).", "Together these used 84 vCPU-minutes."]}}